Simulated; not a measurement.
{"formula": "NbCoAl", "space_group": "Amm2", "property": "orbital make-up of the electronic states", "method": {"name": "r²SCAN, with Löwdin's projections of the states", "program": "our DFT code", "known_error": "In our tests on 61 crystals, our DFT code and VASP agreed within 0.05 eV on a centre and 1 point on a share nine times in ten, but another choice of orbitals often changes a share by 10 to 60% of itself, and typically moves a centre by 0.1 eV, or by 0.3 for an early metal's d and 0.7 for a metal's p."}, "notes": ["Our DFT code projects the states on free atoms' orbitals, made orthogonal by Löwdin's method, and our own script averages over energy, so counts and shares are approximate.", "A shell's centre is the mean energy of the middle 80% of its filled states, over all its element's atoms, and its marks are the means around their 10% and 90% points. Its count includes its share of the bonds, so a formally empty shell has one too.", "Energies are from the Fermi level, and states are counted down to −12 eV, or −17 for Nb 4d and Al 3p. A shell may have gaps between its marks, so its centre is a mean and needn't be a level. Weight in a distant band can pull a mark far out, and the centre too.", "Densities of states are of both spins, and are converged to about 5%, except beside narrow peaks and in dips. Those at the Fermi level are averaged over about 0.1 eV, so beside a steep edge they take in its tail.", "The rest of the states lies in shells that aren't named, such as most elements' outer s, or in no orbital, as between the atoms. Most metals' empty p shells aren't projected on, so their neighbours' counts and shares take in part of that weight.", "The remaining notes are on the crystal's structure and ground state.", "r²SCAN puts the magnetic metals Cr, Fe and Co too low in energy beside many of their compounds, so one that has been made can seem unstable, most of all where that element is among its competing phases.", "r²SCAN can give a metal moments that are too large, or that the real one lacks, and can choose the wrong order."], "caution": "The crystal's structure or ground state is in some doubt; see the notes after the results.", "structure": {"cell": {"a": 7.958, "b": 5.025, "c": 8.43}, "sites": [["Nb", "4c", 0.1759, 0, 0], ["Nb", "4c", 0.2962, 0, 0.3296], ["Co", "2a", 0, 0, 0.4936], ["Co", "2b", 0.5, 0, 0.8268], ["Co", "4d", 0, 0.2412, 0.2509], ["Al", "4c", 0.2392, 0, 0.6723], ["Al", "4e", 0.5, 0.2431, 0.0717]], "relaxed_in": "r²SCAN", "starting_structure": "a calculated one from the Materials Project"}, "values": {"filled_shells": {"Nb 4d": {"electrons_per_atom": 4.3, "centre_eV": -2.07, "lower_mark_eV": -4.8, "upper_mark_eV": -0.4}, "Co 3d": {"electrons_per_atom": 7.8, "centre_eV": -2.13, "lower_mark_eV": -3.8, "upper_mark_eV": -0.6}, "Al 3p": {"electrons_per_atom": 2.4, "centre_eV": -3.41, "lower_mark_eV": -7.0, "upper_mark_eV": -0.9}}, "states_at_the_fermi_level_per_eV_per_atom": 0.78, "mean_states_per_eV_per_atom_in_ranges_from_the_fermi_level": {"−1.5 to 0 eV": 1.08, "−0.3 to 0 eV": 0.91, "0 to 0.3 eV": 0.78, "0 to 1.5 eV": 0.67}, "shares_at_the_fermi_level_percent": {"Co 3d": 46, "Nb 4d": 39, "Al 3p": 8, "the rest": 7}, "states_at_the_fermi_level_per_eV_per_atom_of_its_element": {"Nb 4d": 0.91, "Co 3d": 1.08, "Al 3p": 0.19}}, "ground_state": {"method": "r²SCAN", "program": "our DFT code", "energy_above_hull_meV_per_atom": 112, "magnetic_order": "antiferromagnetic"}, "notes_on_the_results": {"notes": ["Within 1.5 eV of the Fermi level the density of states, per eV and atom and averaged over about 0.1 eV, is highest (1.38) at −0.85 eV. Within 1.5 eV of the Fermi level it is lowest (0.51) at the upper end of that range.", "The remaining notes are on the crystal's structure and ground state.", "In its magnetic order, a distortion strains the crystal by up to 0.4% and shifts atoms by up to 0.02 Å, which is averaged out in the structure that is given."]}, "run_times": {"this_property": ["Our DFT code, r²SCAN single point with density of states (24 atoms, 140 k-points, 1,008-point k-mesh for the density of states, spin-polarised): 7.8 min on 16 vCPUs (AMD EPYC)."]}}